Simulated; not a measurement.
{"formula": "Ta3Nb2Au2", "space_group": "P-1", "property": "electric field gradients and quadrupole couplings", "method": {"name": "r²SCAN", "program": "dft", "known_error": "These runs use's own PAW data, which differ from the ground state's."}, "notes": ["The gradients are for atoms at rest. Vzz is the tensor's principal value of largest size. A coupling is the size of eQVzz/h, for the isotope's tabulated quadrupole moment Q (Stone, IAEA, INDC(NDS)-0833, 2021). A site's number counts its element's sites in the structure's order.", "Spin–orbit coupling is left out, which can move the gradients at and beside Ta and Au. In our tests it moved some heavy elements' by next to nothing, and Bi's in Bi₂Se₃ by over half."], "caution": "Some of these results are doubtful; see the notes after them.", "structure": {"cell": {"a": 2.786, "b": 7.127, "c": 7.262, "alpha": 118.64, "beta": 93.51, "gamma": 98.9}, "sites": [["Ta", "1a", 0, 0, 0], ["Ta", "2i", 0.2691, 0.7284, 0.149], ["Nb", "2i", 0.1439, 0.8528, 0.5739], ["Au", "2i", 0.4709, 0.5684, 0.7231]], "relaxed_in": "r²SCAN", "starting_structure": "a calculated one from the Alexandria database"}, "values": {"sites": {"Ta1": {"Vzz_1e21_V_per_m2": 23.8, "asymmetry": 0.53, "isotope": "181Ta", "quadrupole_coupling_size_MHz": 1828, "highest_NQR_line_MHz": 380}, "Ta2": {"Vzz_1e21_V_per_m2": -11.7, "asymmetry": 0.79, "isotope": "181Ta", "quadrupole_coupling_size_MHz": 898, "highest_NQR_line_MHz": 180}, "Nb": {"Vzz_1e21_V_per_m2": 2.83, "asymmetry": 0.83, "isotope": "93Nb", "quadrupole_coupling_size_MHz": 21.9, "highest_NQR_line_MHz": 3.44}, "Au": {"Vzz_1e21_V_per_m2": -11.0, "asymmetry": 0.67, "Vzz_axis": "at 85° to its shortest bond (to Au)", "isotope": "197Au", "quadrupole_coupling_size_MHz": 146, "highest_NQR_line_MHz": 78.1}}}, "ground_state": {"method": "r²SCAN", "program": "dft", "energy_above_hull_meV_per_atom": 96, "magnetic_order": "none"}, "notes_on_the_results": {"notes": ["By Löwdin's projections in the DFT code, Au's d orbitals hold 9.52 electrons, and dxy + dx²−y² − (dxz + dyz)/2 − dz² is +0.04, with z along the axis of Vzz. These counts move charge from anions to cations, so they compare only between sites with like neighbours, and to about 0.03 electron. A positive imbalance makes Vzz more positive, but uneven p orbitals, which aren't counted, often outweigh it.", "The gradient at Au is less sure than the known error says. Those of linear gold(I) were 11 to 38% too small, and those of square-planar gold(III) up to 1.9 mm/s off, most of all where the measured one is near zero.", "At Ta1, Ta2 and Nb, a coarser mesh of k-points may change the gradient by up to a quarter, or by 0.04 × 10²¹ V/m² where it is small.", "Where the asymmetry is near 1, Vzz's sign and axis say little."]}, "run_times": {"this_property": ["r²SCAN single point with electric field gradients (7 atoms, 3,520 k-points): 86 s on 16 vCPUs (Intel Xeon).", "r²SCAN single point with electric field gradients on a coarser k-mesh as a check (7 atoms, 1,710 k-points): 92 s on 16 vCPUs (Intel Xeon).", "r²SCAN single point (7 atoms, 756 k-points): 13 s on 16 vCPUs (AMD EPYC).", "Together these used 51 vCPU-minutes."]}}